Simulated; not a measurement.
{"formula": "Rb2NaTl3Cl6", "space_group": "C2/m", "property": "electric field gradients and quadrupole couplings", "method": {"name": "r²SCAN+rVV10", "program": "dft", "known_error": "In our tests on 74 crystals, 83 quadrupole couplings of various elements lay typically 10% from the measured ones, and within 25% four times in five, though small ones can be far off."}, "notes": ["The gradients are for atoms at rest. Vzz is the tensor's principal value of largest size. A coupling is the size of eQVzz/h, for the isotope's tabulated quadrupole moment Q (Stone, IAEA, INDC(NDS)-0833, 2021). A site's number counts its element's sites in the structure's order.", "Spin–orbit coupling is left out, which can move the gradients at and beside Tl. In our tests it moved some heavy elements' by next to nothing, and Bi's in Bi₂Se₃ by over half.", "We haven't compared a gradient at Tl1 and Tl2 with measurement, so the known error doesn't cover it.", "The remaining notes are on the crystal's structure and ground state.", "Without spin–orbit coupling, the gap in r²SCAN+rVV10 of a halide of Tl or Pb is typically about 10% too narrow.", "With spin–orbit coupling a gap in r²SCAN+rVV10 is usually too narrow, so it needn't be nearer the real one than the gap without."], "caution": "Some of these results are doubtful; see the notes after them.", "structure": {"cell": {"a": 7.759, "b": 13.248, "c": 7.693, "beta": 109.15}, "sites": [["Rb", "4g", 0, 0.3361, 0], ["Na", "2a", 0, 0, 0], ["Tl", "2d", 0, 0.5, 0.5], ["Tl", "4h", 0, 0.1728, 0.5], ["Cl", "4i", 0.2196, 0, 0.7453], ["Cl", "8j", 0.2242, 0.1492, 0.2297]], "relaxed_in": "r²SCAN+rVV10", "starting_structure": "a calculated one from the Alexandria database"}, "values": {"sites": {"Rb": {"Vzz_1e21_V_per_m2": 1.53, "asymmetry": 0.74, "isotope": "87Rb", "quadrupole_coupling_size_MHz": 4.94, "highest_NQR_line_MHz": 2.69}, "Na": {"Vzz_1e21_V_per_m2": 0.5, "asymmetry": 0.31, "isotope": "23Na", "quadrupole_coupling_size_MHz": 1.25, "highest_NQR_line_MHz": 0.635}, "Tl1": {"Vzz_1e21_V_per_m2": -8.16, "asymmetry": 0.75}, "Tl2": {"Vzz_1e21_V_per_m2": 4.16, "asymmetry": 0.84}, "Cl1": {"Vzz_1e21_V_per_m2": -0.61, "asymmetry": 0.22, "Vzz_axis": "at 61° to its shortest bond (to Na)", "isotope": "35Cl", "quadrupole_coupling_size_MHz": 1.21, "highest_NQR_line_MHz": 0.61}, "Cl2": {"Vzz_1e21_V_per_m2": -0.81, "asymmetry": 0.96, "Vzz_axis": "at 60° to its shortest bond (to Na)", "isotope": "35Cl", "quadrupole_coupling_size_MHz": 1.59, "highest_NQR_line_MHz": 0.91}}}, "ground_state": {"method": "r²SCAN+rVV10", "program": "dft", "energy_above_hull_meV_per_atom": 37, "magnetic_order": "none"}, "notes_on_the_results": {"notes": ["By Löwdin's projections, Cl1's p orbital along the axis of Vzz holds 1.87 electrons, and the two across it 1.86 each on average; Cl2's p orbital along the axis of Vzz holds 1.89 electrons, and the two across it 1.87 each on average. These counts move charge from anions to cations, so they compare only between sites with like neighbours, and to about 0.03 electron. In our tests an imbalance of under 0.2 electron followed the gradient poorly.", "Where the asymmetry is near 1, Vzz's sign and axis say little."]}, "run_times": {"this_property": ["r²SCAN+rVV10 single point with electric field gradients (12 atoms, 96 k-points): 15 s on 16 vCPUs (Intel Xeon).", "r²SCAN+rVV10 single point (12 atoms, 96 k-points): 14 s on 16 vCPUs (Intel Xeon).", "Together these used 7.7 vCPU-minutes."]}}